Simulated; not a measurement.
{"formula": "CrRu2", "space_group": "Cm", "property": "relaxed structure and formation energy", "method": {"name": "r²SCAN", "program": "dft", "known_error": "On magnetic metals in our tests, it missed measured formation enthalpies by 0.08 eV per atom and volumes by 2% on average. Its competing phases and elements may have used any of our builds. Put on one zero, their energies agreed within 0.13 meV per atom in nine of ten, but about one magnetic run in fifty ended in another state."}, "notes": ["A learned potential took the relaxation's first steps, and DFT finished it. No distortion of lower symmetry was looked for, except any that an order of spins or orbitals brings, so the crystal may be unstable against one.", "The hull is built from a list of measured and predicted phases of these elements, in the same method. Most of those were relaxed by a learned potential and then loosely by DFT, which in a few left the potential's cell as it was.", "In our tests the cohesive energies of 22 transition metals missed by 0.4 eV per atom on average, and a compound carries its elements' errors in proportion.", "The states at the Fermi level are averaged over about 0.1 eV.", "A label such as Cr1 counts that element's sites, in the structure's order.", "The formation energy is relative to antiferromagnetic bcc Cr and hcp Ru.", "Our list of phases has no other structure of this formula, so none was compared.", "r²SCAN puts the magnetic metals Cr, Fe and Co too low in energy beside many of their compounds, so one that has been made can seem unstable, most of all where that element is among its competing phases. In our tests, the formation energies of CoSb, Co₂P, Zr₂Co, HfCo₂, FeGe, FeSi and Cr₃Si lay about 0.1 to 0.2 eV per atom above measured ones, but those of Pt's alloys with Cr or Fe (CrPt₃, FePt, FePt₃ and Fe₃Pt) lay about as far below.", "r²SCAN can give a metal moments that are too large, or that the real one lacks, and can choose the wrong order."], "caution": "Some of these results are doubtful; see the notes after them.", "values": {"formation_energy_eV_per_atom": 0.079, "energy_above_hull_meV_per_atom": 79, "cohesive_energy_eV_per_atom": 5.28, "band_gap_eV": 0.0, "states_at_fermi_level_per_eV_per_atom": 0.82, "unenhanced_sommerfeld_coefficient_mJ_per_K2_per_mol_of_atoms": 1.93, "density_g_per_cm3": 10.53, "volume_Å3_per_atom": 13.36, "magnetic_order": "antiferromagnetic", "kind_of_order_is_decided_in_this_method": true, "net_moment_μB_per_formula_unit": 0.0, "dimensions_of_bonding": 3, "is_polar": true, "nearest_neighbours_Å": {"Cr–Ru": 2.6, "Ru–Ru": 2.63}, "neighbours": {"Cr1": "8 Ru at 2.63 to 2.68 Å and 4 Cr (2 at 2.70 and 2 at 2.75 Å) [anticuboctahedron]", "Cr2": "8 Ru at 2.60 to 2.66 Å and 4 Cr (2 at 2.70 and 2 at 2.75 Å) [anticuboctahedron]", "Ru1": "4 Cr (1 at 2.60, 1 at 2.64 and 2 at 2.66 Å) and 8 Ru (2 at 2.63, 2 at 2.68 and 4 at 2.70 Å) [anticuboctahedron]", "Ru2": "3 Cr (1 at 2.61 and 2 at 2.63 Å) and 9 Ru (2 at 2.63, 1 at 2.64 and 6 at 2.70 Å) [anticuboctahedron]", "Ru3": "8 Ru at 2.63 to 2.70 Å and 4 Cr (2 at 2.65 and 2 at 2.68 Å) [anticuboctahedron]", "Ru4": "5 Cr (4 at 2.63 and 1 at 2.65 Å) and 7 Ru (1 at 2.65, 2 at 2.68 and 4 at 2.70 Å) [anticuboctahedron]"}, "lowest_mixture_of_other_formulas": [{"formula": "Ru", "share_of_atoms": 0.667}, {"formula": "Cr", "share_of_atoms": 0.333}], "energy_above_that_mixture_meV_per_atom": 79}, "structure": {"cell": {"a": 9.698, "b": 2.697, "c": 6.307, "beta": 103.65}, "sites": [["Cr", "2a", 0, 0, 0], ["Cr", "2a", 0.3283, 0, 0.6585], ["Ru", "2a", 0.0549, 0, 0.6089], ["Ru", "2a", 0.3869, 0, 0.2748], ["Ru", "2a", 0.665, 0, 0.3313], ["Ru", "2a", 0.7204, 0, 0.9396]], "relaxed_in": "r²SCAN", "before_relaxation": {"source": "a calculated one from the Alexandria database", "space_group": "Cm", "cell": {"a": 9.667, "b": 2.698, "c": 6.279, "beta": 103.64}, "sites": [["Cr", "2a", 0, 0, 0], ["Cr", "2a", 0.3316, 0, 0.6719], ["Ru", "2a", 0.0499, 0, 0.6211], ["Ru", "2a", 0.3895, 0, 0.2784], ["Ru", "2a", 0.667, 0, 0.3411], ["Ru", "2a", 0.7224, 0, 0.946]]}}, "notes_on_the_results": {"notes": ["In its magnetic order, a distortion shifts atoms by up to 0.02 Å, which is averaged out in the structure that is given."]}, "run_times": {"relaxation_and_ground_state": ["The learned potential PET-OMat, first guess at the structure, which DFT may not use (6 atoms): 6 s on 4 vCPUs (AMD EPYC).", "r²SCAN single point, 4 runs (6 atoms, spin-polarised): from 44 s (120 k-points) to 2.6 min (480 k-points, light settings) on 4 vCPUs (Intel Xeon), summing to 8.0 min.", "r²SCAN relaxation, 4 runs (spin-polarised): from 29 s (24 atoms, 120 k-points, 5 steps) to 1.8 min (12 atoms, 252 k-points, 6 steps) on 16 vCPUs, summing to 3.2 min.", "r²SCAN single point, 6 runs (6 atoms, light settings): from 14 s (480 k-points) to 45 s (480 k-points, spin-polarised) on 4 vCPUs (Intel Xeon), summing to 2.9 min.", "r²SCAN single point, 20 runs (spin-polarised): from 9 s (12 atoms, 240 k-points, light settings) to 4.2 min (24 atoms, 288 k-points) on 16 vCPUs, summing to 14 min.", "r²SCAN single point with band energies (24 atoms, 288 k-points, bands at 217 k-points, spin-polarised): 8.2 min on 16 vCPUs (Intel Xeon).", "Together these used 7.4 vCPU-hours."]}}